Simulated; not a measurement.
{"material": "amorphous SiO₂/largely crystalline HfO₂ with an oxide layer of Pa, at 3.6×10¹⁴ cations/cm²", "family": "thinner and thicker dipole layers between amorphous silica and largely crystalline hafnia", "design": {"dopant": "Pa", "codopant": null, "share": 50, "cations": 4}, "added_cations_1e14_per_cm2": {"Pa": 3.63}, "method": "Learned potentials made this structure. NEP89 quenched the two films, and PET-MAD relaxed them, and then, with every mass set to 25 u, melted the middle of the stack at 5000 K, held it at 3200 K for 4.5 ps, cooled it to 1400 K in 9 ps and then to 100 K, and relaxed it. r²SCAN at 500 eV (PAW, Γ point, dipole correction) then relaxed it for up to 12 steps, towards 0.12 eV/Å. Atoms tagged 0 stayed where the potentials put them, and those tagged 2 moved as one body. The undoped stacks' and crystalline oxides' values were calculated beforehand in the DFT code, with the same PAW files. A threshold shift is the vacuum step of a blank, which is the same stack with a layer of HfO₂, less this stack's. The blank's layer has as many cations as this one. What HSE06 adds to the blank is taken from a blank with eight. No cell was tested for whether bonds still join the silica to the hafnia.", "check_against_measurements": "At this dose the method failed its check. With La, Al and Y, mean shifts from the blank were 0.165 V off, where predicting no shift gives 0.166, though the three came out in the measured order. From the stack with no layer, which wasn't the check's zero, they were 0.05 V off. The measured values were interpolated or scaled from other doses, and the other elements and quantities are unchecked at this one. No measured shift was compared for Pa.", "limits": "There is no silicon channel, gate metal or fixed charge, and the layer was put at the interface by hand. The potentials have no explicit long-range electrostatics. PET-MAD's energies favour large dipoles more than r²SCAN's do, so it probably exaggerates differences between layers. The slab's free faces can set its gap. The melt's height is fixed by an assumed volume for each oxide, which the added thickness mostly repeats.", "note": "This is one small glass. Its step scatters from glass to glass by 0.6 to 1.2 V, depending on the layer, so only the mean of many is a prediction. A state's shares are as the DFT code divides it among the atoms, and another division would give other shares.", "zero_of_the_shifts": "The blank only adds HfO₂ to HfO₂, which should shift nothing, yet its vacuum step lies 0.21 ± 0.05 V from that of the stack with no layer, for an unknown cause. So the zero of these shifts is unsure by about that much, and those from the blank were mostly more negative than the measured ones.", "threshold_shift_of_all_cells_V": {"mean": -0.233, "standard_error": 0.067, "cells": 126, "mean_from_the_stack_with_no_layer": -0.027}, "r2SCAN": {"vacuum_step_hafnia_less_silica_eV": -1.514, "slab_gap_eV": 3.143, "highest_filled_state_shares": {"O": 0.93, "Si": 0.0, "Hf": 0.04, "Pa": 0.03}, "lowest_empty_state_shares": {"O": 0.09, "Si": 0.0, "Hf": 0.0, "Pa": 0.91}, "threshold_shift_V": 0.242, "largest_force_left_eV_per_angstrom": 0.065, "dopants": {"Pa": {"effective_coordination_number": 4.41, "oxygen_bond_angstrom": 2.108, "share_of_its_oxygens_on_Si": 0.45, "share_of_its_oxygens_on_Hf": 0.5}}, "Si_O_Si_bridges": 40, "oxygens_on_one_Si": 16, "O_O_bonds": 0}, "structure_from_the_learned_potentials": {"cell_angstrom": [10.5, 10.5, 28.0], "elements": "O Si O O O Si Si Si Si O O Si O O O O Si O O O O O O Si O Si O O O O O Si O O O O Si O O Si O O Si O Si Si O O O Si Si Si Si O Si Si O Si O O O Si Si O O O O O O O O O O Hf O O O Hf Hf Hf O O O Hf O O O O Hf Hf Hf Hf O Hf Hf O O O O O Hf Hf O O O Hf Hf Hf O O O O O O O Hf O O O O O O O Hf O O Hf Hf Hf O O Hf O O O O Hf O O O O O O Hf O O O Pa O Pa O Pa O O O Pa O O", "tags": "10011101111111000001100011010111011110101011100001010001110100000111000122221112212121111111212211222121222122221112111221121212211122112211221211111111111111", "positions_angstrom": [[0.674, 7.196, 12.568], [4.524, 10.298, 5.697], [1.972, 4.996, 6.243], [2.943, 0.144, 9.169], [5.161, 9.589, 12.54], [9.595, 5.661, 15.552], [3.104, 3.962, 6.813], [1.109, 8.608, 11.898], [5.148, 10.469, 11.204], [1.147, 8.378, 10.233], [8.94, 5.032, 11.711], [1.865, 6.015, 15.698], [10.443, 9.76, 11.997], [7.34, 3.113, 10.459], [4.598, 0.019, 7.335], [3.506, 0.895, 5.034], [0.924, 6.164, 6.708], [7.426, 4.479, 6.09], [9.435, 8.549, 8.407], [4.234, 7.136, 12.751], [6.528, 0.772, 11.072], [1.912, 10.171, 6.638], [0.801, 6.593, 8.277], [9.848, 1.529, 6.041], [2.517, 9.054, 12.656], [8.282, 6.354, 11.044], [3.828, 8.836, 5.473], [9.037, 1.562, 11.797], [4.62, 3.964, 6.146], [0.393, 6.65, 15.6], [1.7, 5.011, 10.566], [0.044, 7.659, 9.252], [3.237, 8.404, 7.991], [1.018, 1.152, 10.666], [4.137, 3.635, 13.725], [5.433, 2.283, 15.61], [2.613, 1.24, 10.304], [7.57, 10.186, 7.29], [1.594, 3.281, 12.792], [2.565, 8.672, 6.517], [9.755, 4.582, 16.84], [9.697, 3.078, 6.448], [7.452, 1.988, 11.658], [9.696, 4.842, 14.185], [2.576, 3.562, 14.036], [2.15, 1.126, 5.917], [9.974, 0.565, 7.354], [9.91, 5.659, 6.324], [6.497, 2.114, 6.677], [3.053, 4.374, 9.881], [7.138, 0.727, 6.107], [10.046, 0.523, 11.029], [8.919, 4.444, 6.796], [8.658, 4.427, 8.414], [4.135, 9.626, 8.62], [7.319, 4.259, 9.335], [5.116, 9.427, 9.878], [4.027, 8.649, 13.276], [6.092, 4.233, 8.292], [8.385, 2.246, 15.401], [2.488, 2.455, 6.812], [8.942, 10.105, 8.172], [6.124, 3.7, 6.749], [1.508, 7.546, 6.034], [8.492, 1.073, 5.262], [7.1, 5.712, 10.043], [9.125, 0.168, 9.702], [9.556, 6.902, 10.258], [3.309, 4.565, 8.278], [6.03, 0.002, 5.161], [0.724, 1.404, 5.184], [2.911, 2.767, 9.958], [3.554, 2.681, 21.148], [5.304, 3.798, 21.43], [0.058, 5.208, 20.948], [5.298, 5.168, 22.899], [6.643, 6.967, 17.839], [7.06, 10.476, 18.788], [8.413, 8.112, 17.279], [7.057, 1.214, 22.539], [7.055, 10.458, 20.957], [8.631, 9.129, 19.313], [1.803, 10.418, 22.911], [5.323, 2.709, 17.769], [7.052, 7.932, 21.14], [5.431, 1.334, 19.247], [1.863, 9.642, 19.229], [5.402, 5.955, 15.507], [2.093, 8.098, 17.81], [3.838, 0.011, 18.913], [0.078, 5.331, 18.758], [2.04, 2.889, 17.229], [3.543, 5.208, 20.948], [7.228, 5.359, 18.794], [8.808, 3.796, 21.432], [8.801, 5.171, 22.9], [0.484, 1.599, 17.703], [5.402, 9.299, 19.361], [8.81, 10.419, 22.909], [5.305, 10.419, 22.912], [5.302, 9.049, 21.44], [3.391, 5.255, 18.812], [3.551, 10.457, 20.956], [6.399, 5.015, 12.823], [0.057, 2.681, 21.15], [3.548, 6.46, 22.533], [1.805, 3.799, 21.436], [10.284, 10.327, 18.671], [0.056, 10.459, 20.952], [0.051, 7.933, 21.143], [5.308, 2.361, 22.959], [1.797, 7.612, 22.963], [8.901, 4.055, 19.276], [1.635, 6.616, 19.124], [2.187, 5.167, 14.366], [3.556, 1.212, 22.539], [6.862, 1.351, 17.285], [7.284, 7.35, 11.784], [3.664, 9.32, 17.324], [1.807, 2.361, 22.966], [5.302, 7.609, 22.961], [8.409, 6.713, 15.815], [3.429, 1.601, 17.749], [7.05, 6.462, 22.528], [1.734, 3.884, 19.228], [7.047, 5.207, 20.944], [5.034, 7.791, 16.544], [8.803, 9.049, 21.436], [0.057, 1.21, 22.54], [8.847, 10.278, 17.153], [4.546, 8.831, 14.799], [5.525, 6.244, 11.621], [7.059, 2.682, 21.146], [8.798, 7.611, 22.96], [4.012, 6.956, 18.171], [0.156, 8.602, 17.557], [1.8, 9.049, 21.436], [3.55, 7.932, 21.149], [6.844, 2.299, 13.152], [1.728, 5.088, 17.071], [1.801, 5.169, 22.91], [8.806, 2.362, 22.966], [9.01, 6.555, 18.619], [0.051, 6.463, 22.533], [6.965, 3.976, 17.311], [4.326, 5.041, 10.613], [8.726, 1.301, 19.17], [8.838, 2.445, 17.35], [2.11, 2.69, 15.302], [5.986, 4.211, 14.614], [5.311, 4.278, 19.295], [6.817, 0.663, 14.969], [3.863, 4.02, 17.25], [3.81, 0.877, 11.371], [2.787, 7.277, 16.001], [0.468, 5.073, 12.35], [7.906, 9.962, 14.175], [6.596, 9.21, 16.856]]}, "structure_after_r2SCAN": {"cell_angstrom": [10.5, 10.5, 28.0], "elements": "O Si O O O Si Si Si Si O O Si O O O O Si O O O O O O Si O Si O O O O O Si O O O O Si O O Si O O Si O Si Si O O O Si Si Si Si O Si Si O Si O O O Si Si O O O O O O O O O O Hf O O O Hf Hf Hf O O O Hf O O O O Hf Hf Hf Hf O Hf Hf O O O O O Hf Hf O O O Hf Hf Hf O O O O O O O Hf O O O O O O O Hf O O Hf Hf Hf O O Hf O O O O Hf O O O O O O Hf O O O Pa O Pa O Pa O O O Pa O O", "tags": "10011101111111000001100011010111011110101011100001010001110100000111000122221112212121111111212211222121222122221112111221121212211122112211221211111111111111", "positions_angstrom": [[0.628, 7.035, 12.54], [4.524, 10.298, 5.697], [1.972, 4.996, 6.243], [2.922, 0.121, 9.14], [5.03, 9.649, 12.656], [9.474, 5.008, 15.445], [3.104, 3.962, 6.813], [1.021, 8.489, 11.916], [5.06, 10.451, 11.24], [1.116, 8.31, 10.257], [8.927, 5.056, 11.722], [1.73, 5.498, 15.594], [10.344, 9.639, 12.002], [7.366, 3.032, 10.402], [4.598, 0.019, 7.335], [3.506, 0.895, 5.034], [0.924, 6.164, 6.708], [7.426, 4.479, 6.09], [9.435, 8.549, 8.407], [4.147, 7.143, 12.526], [6.458, 0.718, 11.088], [1.912, 10.171, 6.638], [0.801, 6.593, 8.277], [9.848, 1.529, 6.041], [2.395, 8.985, 12.713], [8.237, 6.354, 11.046], [3.828, 8.836, 5.473], [8.991, 1.469, 11.805], [4.62, 3.964, 6.146], [0.228, 6.061, 15.489], [1.64, 4.94, 10.542], [0.014, 7.635, 9.247], [3.237, 8.404, 7.991], [0.953, 1.01, 10.637], [3.994, 3.139, 13.621], [5.259, 1.683, 15.464], [2.536, 1.181, 10.279], [7.57, 10.186, 7.29], [1.473, 3.021, 12.569], [2.565, 8.672, 6.517], [9.654, 3.892, 16.702], [9.697, 3.078, 6.448], [7.426, 1.924, 11.619], [9.658, 4.259, 14.048], [2.421, 3.106, 13.867], [2.15, 1.126, 5.917], [9.974, 0.565, 7.354], [9.91, 5.659, 6.324], [6.497, 2.114, 6.677], [3.001, 4.3, 9.86], [7.138, 0.727, 6.107], [9.987, 0.42, 11.038], [8.919, 4.444, 6.796], [8.658, 4.427, 8.414], [4.135, 9.626, 8.62], [7.322, 4.219, 9.321], [5.05, 9.4, 9.932], [3.913, 8.551, 13.25], [6.092, 4.233, 8.292], [8.163, 1.461, 15.28], [2.488, 2.455, 6.812], [8.942, 10.105, 8.172], [6.124, 3.7, 6.749], [1.508, 7.546, 6.034], [8.492, 1.073, 5.262], [7.069, 5.642, 10.074], [9.056, 0.138, 9.708], [9.469, 6.907, 10.215], [3.309, 4.565, 8.278], [6.03, 0.002, 5.161], [0.724, 1.404, 5.184], [2.795, 2.701, 9.882], [3.338, 2.026, 21.019], [5.088, 3.142, 21.3], [-0.159, 4.553, 20.818], [5.081, 4.513, 22.769], [6.459, 6.361, 17.748], [6.842, 9.836, 18.685], [8.253, 7.483, 17.159], [6.841, 0.56, 22.409], [6.838, 9.803, 20.828], [8.414, 8.482, 19.179], [1.587, 9.763, 22.781], [5.115, 2.078, 17.599], [6.835, 7.277, 21.01], [5.209, 0.725, 19.112], [1.644, 9.018, 19.116], [5.121, 5.417, 15.459], [1.886, 7.472, 17.737], [3.612, -0.577, 18.792], [-0.128, 4.68, 18.658], [1.828, 2.28, 17.049], [3.326, 4.553, 20.818], [7.026, 4.708, 18.655], [8.592, 3.141, 21.303], [8.585, 4.516, 22.77], [0.283, 0.972, 17.553], [5.175, 8.679, 19.233], [8.593, 9.764, 22.78], [5.088, 9.764, 22.783], [5.086, 8.394, 21.31], [3.184, 4.615, 18.685], [3.335, 9.802, 20.826], [6.195, 4.906, 12.936], [-0.16, 2.026, 21.02], [3.332, 5.804, 22.404], [1.588, 3.144, 21.306], [10.091, 9.714, 18.548], [-0.16, 9.804, 20.822], [-0.166, 7.278, 21.013], [5.092, 1.706, 22.829], [1.58, 6.957, 22.833], [8.684, 3.412, 19.133], [1.427, 5.97, 19.034], [2.086, 4.728, 14.225], [3.339, 0.557, 22.409], [6.65, 0.692, 17.166], [7.2, 7.279, 11.815], [3.451, 8.706, 17.25], [1.591, 1.706, 22.837], [5.086, 6.954, 22.831], [8.24, 6.002, 15.728], [3.205, 0.975, 17.567], [6.833, 5.807, 22.399], [1.526, 3.238, 19.06], [6.831, 4.552, 20.814], [4.842, 7.185, 16.485], [8.586, 8.394, 21.306], [-0.16, 0.555, 22.41], [8.689, 9.662, 17.023], [4.483, 8.531, 14.774], [5.491, 6.096, 11.622], [6.842, 2.027, 21.016], [8.582, 6.956, 22.83], [3.794, 6.326, 18.063], [-0.057, 7.95, 17.467], [1.584, 8.394, 21.307], [3.334, 7.277, 21.019], [6.804, 2.294, 13.072], [1.606, 4.544, 16.931], [1.585, 4.514, 22.78], [8.589, 1.707, 22.836], [8.822, 5.903, 18.472], [-0.166, 5.808, 22.403], [6.775, 3.356, 17.142], [4.28, 4.879, 10.644], [8.53, 0.658, 19.025], [8.626, 1.754, 17.165], [1.893, 2.215, 15.097], [5.84, 3.693, 14.516], [5.117, 3.643, 19.15], [6.471, -0.117, 14.946], [3.648, 3.379, 17.126], [3.72, 0.854, 11.372], [2.615, 6.79, 15.869], [0.431, 4.894, 12.313], [7.659, 9.281, 14.155], [6.425, 8.6, 16.746]]}, "run_times": ["melt and quench of 2 cells with the learned potential PET-MAD, 64 runs (158 atoms): 2,570 to 5,644 s each on 4 vCPUs (AMD EPYC, Intel Xeon).", "r²SCAN relaxation, 128 runs (158 atoms): 248 to 4,506 s each on 16 vCPUs (AMD EPYC, Intel Xeon).", "HSE06 single point, 4 runs (158 atoms): 393 to 903 s each on 16 vCPUs (AMD EPYC, Intel Xeon)."]}